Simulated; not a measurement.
{"formula": "PuIBrF", "space_group": "R3m", "property": "orbital make-up of the electronic states", "method": {"name": "r²SCAN+rVV10, with Löwdin's projections of the states", "program": "our DFT code", "known_error": "In our tests on 61 crystals, our DFT code and VASP agreed within 0.05 eV on a centre and 1 point on a share nine times in ten, but another choice of orbitals often changes a share by 10 to 60% of itself, and typically moves a centre by 0.1 eV, or by 0.3 for an early metal's d and 0.7 for a metal's p."}, "notes": ["Our DFT code projects the states on free atoms' orbitals, made orthogonal by Löwdin's method, and our own script averages over energy, so counts and shares are approximate.", "A shell's centre is the mean energy of the middle 80% of its filled states, over all its element's atoms, and its marks are the means around their 10% and 90% points. Its count includes its share of the bonds, so a formally empty shell has one too.", "What a shell has below the lowest energy that is counted, as in the 2s bands of N, O and F, is left out, so its count can be short.", "Energies are from the valence-band top, and states are counted down to −12 eV. A shell may have gaps between its marks, so its centre is a mean and needn't be a level. Weight in a distant band can pull a mark far out, and the centre too.", "In reality the 5f states of Pu are much changed by spin–orbit coupling and by correlation, which are left out, so their figures are only a rough guide.", "The shares of the highest filled and the lowest empty state are means over any states that are degenerate with them. Those within 0.3 eV can differ, since a flatter band nearby can outweigh that state.", "The rest of the states lies in shells that aren't named, such as most elements' outer s, or in no orbital, as between the atoms. Most metals' empty p shells aren't projected on, so their neighbours' counts and shares take in part of that weight.", "The d shell of Pu is wide enough to take in part of the neighbours' states, so its weight in the filled states can be too high.", "These states are calculated without spin–orbit coupling, which would split Br 4p and I 5p.", "The remaining notes are on the crystal's structure and ground state.", "A partly filled 5f shell has several states in r²SCAN, and a calculation can end in one that is up to 0.1 eV per atom above the lowest, with another gap and another ranking of the magnetic orders.", "r²SCAN puts the filled 5f levels of plutonium too high and the empty ones too low, so the real gap may be much wider than r²SCAN's, as it was by 1.5 to 2 eV in our tests of three dioxides.", "r²SCAN+rVV10 can choose the wrong magnetic order, or give one to a crystal that really has none."], "caution": "The crystal's structure or ground state is in some doubt; see the notes after the results.", "values": {"filled_shells": {"Pu 6d": {"electrons_per_atom": 1.3, "centre_eV": -4.02, "lower_mark_eV": -6.9, "upper_mark_eV": -1.8}, "Pu 5f": {"electrons_per_atom": 5.2, "centre_eV": -1.0, "lower_mark_eV": -2.3, "upper_mark_eV": -0.1}, "I 5p": {"electrons_per_atom": 5.1, "centre_eV": -2.24, "lower_mark_eV": -3.5, "upper_mark_eV": -1.4}, "Br 4p": {"electrons_per_atom": 5.3, "centre_eV": -3.21, "lower_mark_eV": -3.9, "upper_mark_eV": -2.3}, "F 2p": {"electrons_per_atom": 5.5, "centre_eV": -6.48, "lower_mark_eV": -7.1, "upper_mark_eV": -4.9}}, "shares_within_0.3_eV_of_the_valence_band_top_percent": {"Pu 5f": 89, "I 5p": 5, "Br 4p": 2, "Pu 6d": 2, "F 2p": 1, "the rest": 1}, "shares_within_0.3_eV_of_the_conduction_band_bottom_percent": {"Pu 5f": 92, "I 5p": 2, "Br 4p": 2, "Pu 6d": 2, "F 2p": 1, "the rest": 1}, "shares_of_the_highest_filled_state_percent": {"Pu 5f": 86, "I 5p": 8, "Br 4p": 3, "Pu 6d": 2, "F 2p": 1}, "shares_of_the_lowest_empty_state_percent": {"Pu 5f": 94, "Br 4p": 3, "Pu 6d": 1, "F 2p": 1, "the rest": 1}, "other_spins_edge_below_the_valence_band_top_eV": 1.02, "other_spins_edge_above_the_conduction_band_bottom_eV": 1.53, "top_and_bottom_have_opposite_spins": false}, "structure": {"cell": {"a": 4.16, "c": 22.136}, "sites": [["Pu", "3a", 0, 0, 0], ["I", "3a", 0, 0, 0.2335], ["Br", "3a", 0, 0, 0.4192], ["F", "3a", 0, 0, 0.6663]], "relaxed_in": "r²SCAN+rVV10", "starting_structure": "a calculated one from the Alexandria database"}, "ground_state": {"method": "r²SCAN+rVV10", "program": "our DFT code", "energy_above_hull_meV_per_atom": 0, "magnetic_order": "ferromagnetic", "kind_of_order_is_decided_in_this_method": false}, "notes_on_the_results": {"notes": ["The remaining notes are on the crystal's structure and ground state.", "The ground state's moments on plutonium are the spins alone, without the orbital moments that spin–orbit coupling brings. The real moments on plutonium, and their order, may be quite different, or they may vanish.", "The magnetic order is undecided, since an order that lay near or below parallel spins in rougher runs has no final run on this structure.", "A distortion to a lower symmetry strains the crystal by up to 0.4% and shifts atoms by up to 0.02 Å, which is averaged out in the structure that is given."]}, "run_times": {"this_property": ["Our DFT code, r²SCAN+rVV10 single point with density of states (8 atoms, 140 k-points, 832-point k-mesh for the density of states, spin-polarised): 3.4 min on 16 vCPUs (Intel Xeon)."]}}